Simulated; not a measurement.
{"series": "Scattering at the faces of CoAl (CsCl type), flat and bare", "what_changes": "the face", "about": "These values are gathered from the members' own records, and the series may have further members that aren't given here. A pair of members is compared in the methods that have both. The methods disagree on it if two put it in opposite orders, each by more than any stated margin, and it's otherwise too close to tell if one is within that margin. Signs are counted likewise. A percentage is null where the mean size is within the margin. Agreement between methods doesn't show that they're right.", "quantities": [{"quantity": "drift_lost", "methods_and_checks": ["Plane-wave PAW DFT in the DFT code gave the probabilities with which the face reflects each Bloch state at the Fermi level of a half-infinite crystal into each other one. Boltzmann's equation then gave what that costs a current along the face, with the crystal's own band velocities and one mean free path for all states. Nothing is fitted. Each face is flat, and was relaxed in r²SCAN in its smallest repeat. All methods share those structures. Faces and their endings were chosen by their geometry, and not by their energies. drift_lost is 0 for a face that keeps every electron's velocity along it, and 1 for a diffuse one, and it passes 1 where electrons are turned back. One minus it is the specularity that gives a thick film the same resistivity under Fuchs' boundary condition on this crystal's own Fermi surface. That isn't the one that the free-electron formula would fit, nor the share that keeps its wavevector. The added resistivity times the thickness is for one such face on a film that is much thicker than the mean free path, and doesn't depend on that path. Both are means over the current's directions in the face, unless one is named. A point defect's cross-section is the rise in drift_lost over the flat bare face's, times the area for each defect. The atoms are frozen. Left out are roughness on scales beyond the cell, any conduction by surface states or by a covering layer itself, collisions while an electron lingers at the face, and a thin film's own quantised bands. This method missed its lab check. The main method differed from 14 measured rises in resistivity of thin single-crystal films, of 6 elemental metals, by a factor of 1.8 on average (all too low), with a guessed roughness or cover and the other face diffuse. In the one magnet it was over fourfold too low. It differed from 12 measured effects of covering or roughening a face by a factor of 2.0 on average, and on differences between one metal's covers did hardly better than predicting none. Nearly all of those measurements are from one laboratory. No compound has a firm check. Earlier calculations of scattering at faces missed too. For adsorbates in eight small cells, a cutoff of 570 eV, a thicker slab and a denser self-consistent mesh each moved drift_lost by at most 1.5%, four times the summed k-points by at most 3% (but one bare face's by 7%), and a deeper and finer relaxation by at most 6%. Cells 1.5 times as wide moved it by at most 3% for four rough faces and by +13% for an oxidised one, and raised four lone adsorbates' cross-sections by 0 to 23%. A smearing of 0.2 eV can itself change a face's reflections. Quantum wave packets, in tight-binding models fitted to DFT, were run on wide unrelaxed films 4 to 10 nm thick, with a lifetime of 15 fs. Their rise over the bulk's resistivity was the following multiple of this model's for the same finite film: 1.07 to 1.4 for rough Cu(111) and Cu(100), 1.4 to 1.6 for rough Rh(111), 1.6 to 2.4 for rough Mo(100), 0.8 to 0.9 for flat Cu(111), 1.2 to 1.3 for flat Rh(111), and 1.6 to 1.9 for flat Mo(100). On flat Cu(100) they gave a rise of 2 to 4%, where this model gives under 0.5%."], "members": [{"member": "CoAl(100), ending in Al"}, {"member": "CoAl(100), ending in Co"}, {"member": "CoAl(110)"}, {"member": "CoAl(111), ending in Al"}, {"member": "CoAl(111), ending in Co"}]}, {"quantity": "one face's added resistivity times the film's thickness, in µΩ cm nm", "methods_and_checks": ["Plane-wave PAW DFT in the DFT code gave the probabilities with which the face reflects each Bloch state at the Fermi level of a half-infinite crystal into each other one. Boltzmann's equation then gave what that costs a current along the face, with the crystal's own band velocities and one mean free path for all states. Nothing is fitted. Each face is flat, and was relaxed in r²SCAN in its smallest repeat. All methods share those structures. Faces and their endings were chosen by their geometry, and not by their energies. drift_lost is 0 for a face that keeps every electron's velocity along it, and 1 for a diffuse one, and it passes 1 where electrons are turned back. One minus it is the specularity that gives a thick film the same resistivity under Fuchs' boundary condition on this crystal's own Fermi surface. That isn't the one that the free-electron formula would fit, nor the share that keeps its wavevector. The added resistivity times the thickness is for one such face on a film that is much thicker than the mean free path, and doesn't depend on that path. Both are means over the current's directions in the face, unless one is named. A point defect's cross-section is the rise in drift_lost over the flat bare face's, times the area for each defect. The atoms are frozen. Left out are roughness on scales beyond the cell, any conduction by surface states or by a covering layer itself, collisions while an electron lingers at the face, and a thin film's own quantised bands. This method missed its lab check. The main method differed from 14 measured rises in resistivity of thin single-crystal films, of 6 elemental metals, by a factor of 1.8 on average (all too low), with a guessed roughness or cover and the other face diffuse. In the one magnet it was over fourfold too low. It differed from 12 measured effects of covering or roughening a face by a factor of 2.0 on average, and on differences between one metal's covers did hardly better than predicting none. Nearly all of those measurements are from one laboratory. No compound has a firm check. Earlier calculations of scattering at faces missed too. For adsorbates in eight small cells, a cutoff of 570 eV, a thicker slab and a denser self-consistent mesh each moved drift_lost by at most 1.5%, four times the summed k-points by at most 3% (but one bare face's by 7%), and a deeper and finer relaxation by at most 6%. Cells 1.5 times as wide moved it by at most 3% for four rough faces and by +13% for an oxidised one, and raised four lone adsorbates' cross-sections by 0 to 23%. A smearing of 0.2 eV can itself change a face's reflections. Quantum wave packets, in tight-binding models fitted to DFT, were run on wide unrelaxed films 4 to 10 nm thick, with a lifetime of 15 fs. Their rise over the bulk's resistivity was the following multiple of this model's for the same finite film: 1.07 to 1.4 for rough Cu(111) and Cu(100), 1.4 to 1.6 for rough Rh(111), 1.6 to 2.4 for rough Mo(100), 0.8 to 0.9 for flat Cu(111), 1.2 to 1.3 for flat Rh(111), and 1.6 to 1.9 for flat Mo(100). On flat Cu(100) they gave a rise of 2 to 4%, where this model gives under 0.5%."], "members": [{"member": "CoAl(100), ending in Al"}, {"member": "CoAl(100), ending in Co"}, {"member": "CoAl(110)"}, {"member": "CoAl(111), ending in Al"}, {"member": "CoAl(111), ending in Co"}]}]}